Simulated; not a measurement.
{"formula": "Ca3Al2N4", "space_group": "P2_1/c", "property": "relaxed structure and formation energy", "method": {"name": "r²SCAN", "program": "dft", "known_error": "On compounds other than oxides and halides in our tests, it missed measured formation enthalpies by 0.06 eV per atom and volumes by 1.6% on average. Its competing phases and elements may have used any of our builds. Put on one zero, their energies agreed within 0.13 meV per atom in nine of ten, but about one magnetic run in fifty ended in another state."}, "notes": ["A learned potential took the relaxation's first steps, and DFT finished it. No distortion of lower symmetry was looked for, except any that an order of spins or orbitals brings, so the crystal may be unstable against one.", "The hull is built from a list of measured and predicted phases of these elements, in the same method. Most of those were relaxed by a learned potential and then loosely by DFT, which in a few left the potential's cell as it was.", "A label such as Ca1 counts that element's sites, in the structure's order.", "The formation energy is relative to fcc Ca, fcc Al and N₂ molecules.", "The gap in r²SCAN is typically 20 to 30% too narrow, by our tests."], "values": {"formation_energy_eV_per_atom": -1.338, "energy_above_hull_meV_per_atom": 0, "cohesive_energy_eV_per_atom": 4.96, "band_gap_eV": 2.85, "gap_is_direct": false, "least_direct_gap_eV": 2.89, "density_g_per_cm3": 3.13, "volume_Å3_per_atom": 13.56, "magnetic_order": "none", "dimensions_of_bonding": 3, "is_polar": false, "nearest_neighbours_Å": {"Al–N": 1.82, "Ca–N": 2.33}, "neighbours": {"Ca1": "7 N at 2.41 to 2.93 Å and 2 Al at 2.87 and 2.89 Å [1 more N at 3.47 Å]", "Ca2": "6 N (5 at 2.33 to 2.61 and 1 at 3.05 Å) and 3 Al (1 at 3.05, 1 at 3.13 and 1 at 3.21 Å)", "Ca3": "5 N (4 at 2.38 to 2.59 and 1 at 3.12 Å) and 1 Al at 3.02 Å", "Al1 and Al2": "4 N at 1.82 to 1.97 Å [AlN₄ tetrahedron, angles 90 to 118°]", "N1": "3 Al (1 at 1.92, 1 at 1.93 and 1 at 1.97 Å) and 4 Ca at 2.50 to 2.93 Å", "N2": "2 Al at 1.82 and 1.87 Å (169° apart) and 4 Ca at 2.38 to 2.55 Å", "N3": "2 Al at 1.87 and 1.90 Å (148° apart) and 5 Ca at 2.41 to 3.12 Å", "N4": "1 Al at 1.88 Å and 5 Ca at 2.33 to 2.59 Å"}, "shortest_distances_of_other_pairs_Å": {"Al–Al": 2.76, "Ca–Ca": 3.19}, "lowest_mixture_of_other_formulas": [{"formula": "Ca3Al3N5", "space_group": "P-1", "share_of_atoms": 0.611, "formation_energy_eV_per_atom": -1.398, "structure_is_from": "the Materials Project"}, {"formula": "Ca3AlN3", "space_group": "P2_1/c", "share_of_atoms": 0.389, "formation_energy_eV_per_atom": -1.209, "structure_is_from": "the Materials Project"}], "energy_above_that_mixture_meV_per_atom": -14}, "measured": ["Measured at an unlisted temperature: a = 9.572 Å, b = 5.802 Å, c = 9.563 Å and β = 111.62° (Ludwig et al., Inorganic Chemistry, 2000; COD 4321677). The relaxed volume is 1.2% smaller. In the measured cell, the relaxed fractional coordinates put every atom within 0.03 Å of its measured place.", "Measured on Ca3Al2N4 (monoclinic, second polymorph): density 3.166 g/cm³ (single crystal, calculated from X-ray cell).", "Measured on Ca3Al2N4 (monoclinic, first polymorph): density 3.097 g/cm³ (single crystal, calculated from X-ray cell).", "Measured: volume 13.71 Å³/atom (293 K, diffraction)."], "structure": {"cell": {"a": 9.542, "b": 5.779, "c": 9.525, "beta": 111.7}, "sites": [["Ca", "4e", 0.0345, 0.1532, 0.1709], ["Ca", "4e", 0.3173, 0.6199, 0.8994], ["Ca", "4e", 0.4493, 0.0954, 0.8154], ["Al", "4e", 0.1192, 0.6107, 0.1086], ["Al", "4e", 0.2414, 0.1428, 0.9886], ["N", "4e", 0.1011, 0.1017, 0.4482], ["N", "4e", 0.1994, 0.011, 0.7981], ["N", "4e", 0.2032, 0.5983, 0.6056], ["N", "4e", 0.4384, 0.2383, 0.5632]], "relaxed_in": "r²SCAN", "before_relaxation": {"source": "a measured one from the Crystallography Open Database", "space_group": "P2_1/c", "cell": {"a": 9.572, "b": 5.802, "c": 9.563, "beta": 111.62}, "sites": [["Ca", "4e", 0.035, 0.153, 0.1712], ["Ca", "4e", 0.3171, 0.6205, 0.9011], ["Ca", "4e", 0.4505, 0.0954, 0.815], ["Al", "4e", 0.121, 0.6097, 0.1092], ["Al", "4e", 0.2419, 0.1428, 0.9878], ["N", "4e", 0.0997, 0.1023, 0.4496], ["N", "4e", 0.199, 0.0118, 0.798], ["N", "4e", 0.2051, 0.6002, 0.6048], ["N", "4e", 0.4376, 0.2358, 0.5619]]}}, "notes_on_the_results": {"notes": ["Through its 7 N, Ca1 shares faces with 1 Ca and 2 Al, edges with 5 Ca and 4 Al, and corners with 10 Ca and 3 Al. Through its 6 N, Ca2 shares a face with 1 Ca, edges with 5 Ca and 4 Al, and corners with 9 Ca (Ca–N–Ca 85 to 172°) and 3 Al. Through its 5 N, Ca3 shares edges with 4 Ca and 2 Al, and corners with 11 Ca (Ca–N–Ca 85 to 175°) and 3 Al. Through its 4 N, Al1 shares faces with 2 Ca, edges with 3 Ca and 1 Al, and corners with 5 Ca and 4 Al (Al–N–Al 119 to 169°). Through its 4 N, Al2 shares edges with 7 Ca, and corners with 4 Ca and 4 Al (Al–N–Al 119 to 169°).", "Another structure of this formula, a measured one (COD 4321678) in space group P2_12_12_1, lies 1 meV per atom below the crystal, which counts as a tie, and has nearly the same volume.", "The relaxed crystal is itself among the listed phases, one from the Materials Project, and the Materials Project or the COD lists a sample in its space group.", "No moments survive from a start with parallel spins.", "The band gap is indirect, from a point near k = (0.09, 0.33, 0.11) to Γ. The least direct gap lies at Γ. Here k is in the reciprocal axes of the conventional cell."]}, "run_times": {"relaxation_and_ground_state": ["The learned potential PET-MAD, first guess at the structure, which DFT may not use (36 atoms): 12 s on 4 vCPUs (AMD EPYC).", "r²SCAN single point, 2 runs (36 atoms): 11 s (24 k-points, spin-polarised) and 48 s (96 k-points) on 16 vCPUs.", "r²SCAN relaxation (36 atoms, 24 k-points, 5 steps): 14 s on 16 vCPUs (AMD EPYC).", "r²SCAN single point with band energies, 3 runs (36 atoms, 24 k-points): from 9 s (bands at 15 k-points) to 14 s (bands at 62 k-points) on 16 vCPUs (AMD EPYC), summing to 34 s.", "Together these used 29 vCPU-minutes."]}}